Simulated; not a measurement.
{"film": "Ir", "face": "Ir(100)", "precursor": "IrCp(CO)2", "co_reactants": ["O2", "H2"], "abbreviations": {"CpH": "cyclopentadiene, C5H6", "Cp": "cyclopentadienyl, C5H5"}, "about": "A calculated cycle of thermal atomic layer deposition (ALD), in growth on one face of the film itself, so it says nothing of nucleation on another material. Its values are calculated, and use a measurement only where they say so. The precursor and the process may never have been tried, and volatility wasn't calculated. * marks an adsorbed species, (g) a gas and (s) a solid. Formulas show which atoms are joined, and no multiple bonds.", "caveat": "In rev-vdW-DF2's tests of this slab with Cl, CO and an adatom, a finer k-mesh than the energies' moved an energy of adsorption by up to 0.009 eV (0.5%), a wider cell (where the site was the same) by 0.02 eV (0.9%), and more held layers by 0.06 eV (3.3%), where the percentages are of those energies' mean size. This face is as it was cut. A real clean Ir(100) takes on a denser, nearly hexagonal top layer, which many adsorbates undo, and which wasn't calculated.", "series": ["Thermal ALD on Ir(100) with O2 and then H2, in which the metal's precursor changes", "Thermal ALD on Ir(100) from IrCp(CO)2, in which the co-reactant changes", "Thermal ALD from IrCp(CO)2 and O2 and then H2, in which the film or its face changes"], "conditions": "IrCp(CO)2 at 10 Pa for 2 s, then O2 at 100 Pa for 10 s, then H2 at 100 Pa for 10 s, each followed by 5 s in vacuum.", "method": {"slab": "The slab was cut from the crystal at rev-vdW-DF2's lattice (a = 3.859 Å), and is 7.7 Å thick, with its lowest 60% of atoms held. In rev-vdW-DF2 its surface energy is 22% above that of the lowest face that was tried, (111).", "dft": "Plane-wave PAW DFT in our DFT code. Each adsorbed fragment and each step was calculated alone on a slab about 11 to 14 Å wide. Learned potentials proposed poses and paths, and rev-vdW-DF2 gave the structures and the adsorbates' harmonic vibrations. r²SCAN+rVV10, optB88-vdW and RPBE are single points on those. optB88-vdW is close kin to rev-vdW-DF2, so their agreement shows little. RPBE has no dispersion, and can leave a molecule unbound on those structures, which acts as a false barrier to its landing, so its kinetics means little for bulky precursors.", "network": "The steps were listed by rule: the loss of each ligand, the scissions of small fragments, chosen transfers of H and of ligands, and the ways to volatile products. A step outside that list may be faster. A metal complex or silane that any of our cycles doses is taken only in the pose in which it lands, even where a step makes it on the face. Some have a form that is lower by 0.2 to about 2 eV, so such a step can be far too slow. A larger ligand breaks down only by the one or two routes that a rough search with the learned potential PET-MAD found easiest, and takes H in one order. That choice matters: for one Ru precursor, adding other cycles' carbon fragments cut the growth 7 to 600 times, and the precursor's own deposition thousands of times.", "rates": "Harmonic transition-state theory, on the adsorbates' own modes less a saddle's lowest, with those under 50 cm⁻¹ raised to that, and ideal gases with their full entropy. There's no tunnelling, and equivalent paths count once. Diffusion and a molecule's landing in its adsorbed state are assumed to have no barrier. An atom joins or leaves a solid, with no barrier, as a bare adatom. On a flat face a lone one usually lies well above the solid, so the last ligand may leave more easily at a real step or island. A metal atom can also do so with one of the face's O, as at a kink, and in a further run with one halogen. Either can give etching, which may or may not be real. Where DFT's layers of a compound film's own elements, or of Al or Zn, gather into islands, atoms also pass straight between those and the solids, which can speed etching as well as growth, though a step's values are a lone adatom's. Other atoms first have to leave theirs.", "simulation": "Our own mean-field rate equations, with 15 sites a nm² and nothing fitted to measurements, ran from the clean face for up to 100 cycles. Residues can go on building up for thousands, so even a growth that isn't marked as still changing may later fall, or stop. By-products never return, one with a metal, Si or B but no C or H leaves no faster than its vapour pressure in that functional allows (where it isn't also a reactant, and the calculated solids and 100 Pa of O2 can make it up; RPBE's is often many powers of ten above the others', and can give false etching), and the face keeps its structure. In a cycle, residues stay on top and block the face, and a solid that their chemical potentials favour is only noted. The precursor was also run by itself, on the steps that all its cycles on this face share, and once more with its metal's carbides, nitrides, oxides and phosphides free to grow and one atomic layer of the film within reach. Any carbon of its own can also become graphite, with no barrier, in a third such run, and in no other. In those three its own O, and its N except on a nitride, are crowded as its other fragments are. No other solid has a surface of its own, so the model can miss the growth of an oxide that ends a real window. The cycles ended sooner only where they repeated exactly, or were very slow to integrate. Any others are marked as still changing if their deposit varied by over 5% plus 0.005 atoms a nm² in the last 30, unless they swing. A swing's mean can depend on the time steps. Bare foreign adatoms that are under 1e-20 a site name no solid, unless the face also holds islands of them, or bare carbon chains.", "crowding": "A fragment's binding weakens as in DFT's layers of it, or of one with the same two or more atoms other than H, and steeply beyond the densest, which a small cell can make too sharp for a large ligand. Any other, and NH3, is raised by the layer's spreading pressure times its van der Waals footprint, and if it's volatile by at most its binding. Any attraction in DFT's layers is left out, unless single atoms gather into islands. A gas with a calculated vapour pressure counts as volatile above 1e-4 Pa, a sharp switch that can itself start or stop the growth. Only this cycle's own layers lend their curves, so another cycle on this face may crowd the same fragment differently. A molecule that may lie on top of the layer takes almost no room, so one that evaporates slowly can pile up past a layer. A metal complex's saddle is raised as its reactants are, and any other by the mean of its two sides. There are no hydrogen bonds between unlike species, so NH3 and H2O are hindered too much. In 5678 of our rev-vdW-DF2 calculations of a fragment or a saddle in a layer of another, made after this rule was chosen, the mean rise was 0.52 eV, and 0.80 eV by this rule, whose mean error was 0.50 eV (77% of the rises' mean size). 40% of those layers were of O, CO, Cl or F, and 75% on pure metals. A full layer can jam, since a step's products need their whole size in it, which can give a false lack of growth. Growth can be very sensitive to those sizes: making one residue 7% smaller cut one cycle's a hundredfold, and giving fragments that differ only in H their own sizes, in place of one, moved some onsets by over 200 K, in several functionals alike. The model also assumes that H crowds only H, that bare metal atoms crowd only each other, that a co-reactant's own O, N, halogen, Si, B, Al or Zn species crowd only each other (but for O beside a halide or oxide precursor), and that all the rest crowd each other. In DFT's layers those groups do crowd each other. The assumption stands in for a real layer's defects and for reactions on top of it, so the groups' amounts can add up to more than a real face holds. One further run has a single group. Where a layer was calculated in two cells, and its lone fragment binds more strongly in the wider one than in the narrower, that gain is left out, as is any smaller repulsion."}, "checks_against_measurements": ["This model missed our pass mark against published processes (70% of each outcome right, and temperatures within 50 K, better than guessing their median and 75% in order). So did an earlier version, whose cases guided its changes. It ran at its own doses, on flat faces, and is fitted to no case, but wasn't built blind to any. Growth counted, self-limited or not, at any temperature that the paper tried, unless one foreign solid stayed favoured. The figures are rev-vdW-DF2's. Its new cases are too few for a pass. Of 6 processes that grew the metal, it grew it in 3, but all of those are just old cases with one more dose. In 6 that grew an oxide or a nitride, it grew no metal, but nothing else either. For 7 precursors, its temperatures of decomposition were a mean 219 K from the published ones (42% of the absolute temperature; +162 K with its sign), or 120 K (23%; +40 K) if their carbon can become graphite, against 85 K for guessing their median. Many of the published ones are only upper bounds, and one is disputed. On the old cases, which are no test of the changes, it grew the metal in 19 of the 24 that did (RPBE in 4, and rev-vdW-DF2 in 2 if every adsorbate crowds every other), and wrongly in 3 of the 11 that didn't. It was off by 78 K (16%; +58 K) in 18 lowest reported temperatures of growth, against 47 K for guessing, and by 267 K (50%; +255 K) in 8 of decomposition, or 126 K (24%; +37 K) with graphite, against 86 K. Temperatures outside 50 to 650 °C count as those ends, and without graphite 9 of the 15 precursors didn't decompose below 650 °C. Most of the processes that grew the metal burn the ligands of Ru, Rh or Ir, and none confirms the model's growth from a chloride, or of a silicide or an aluminide.", "The model also missed our pass mark on published processes for Co, Cu, Ni, Pt, W and four nitrides, with no silicide or aluminide among them. They were listed beforehand, but the model was then changed after runs on closely related cycles, and a few weren't calculated. In rev-vdW-DF2 it grew the metal in 13 of 15 that did (7 if every adsorbate crowds every other, and 4 in RPBE), though two of those were only a Cu precursor's own decomposition. The count stayed at 13 until more of nitrogen's steps were added, which made it 14, but that came after these results had been seen, so the gain is no test. It grew the metal in just 2 of 12 more that had been set aside as poorer tests. It grew a conducting nitride in 2 of 10 that did, and only from 450 °C. Of 28 that gave an oxide, another nitride or nothing, it wrongly grew the conductor in 11 (4 with that crowding), and nothing in 14. With O₂ or O₃ as the only co-reactant, all 12 processes of Co, Cu, Ni and W really gave oxides, but it gave the metal in 7. It was off by a mean 122 K (23% of the absolute temperature; +89 K with its sign) in 11 lowest reported temperatures of growth, most of all on the nitrides, against 79 K for guessing their median. In 11 temperatures of decomposition, many only bounds and none on Cu or Ni, it was off by 264 K (51%; +264 K), or 135 K (26%; +84 K) with graphite, against 66 K. Those figures count as 650 °C the 2 that didn't grow below that, and the 7 that didn't decompose (1 with graphite).", "Against the tabulated enthalpies of 26 whole reactions of 12 precursors (halides, carbonyls and RuO₄), for each molecule of precursor, the mean absolute error was 1.57 eV (47% of the mean size) in rev-vdW-DF2, 1.59 (47%) in r²SCAN+rVV10, 1.94 (57%) in optB88-vdW and 1.76 (52%) in RPBE. Every one was too far uphill in every method, so the methods' spread doesn't show this error. VASP repeated three of them in all but RPBE, and was a further 0.05 to 0.36 eV uphill (2% to 13% of the error). In rev-vdW-DF2, 93 differences between them of over 0.3 eV (5.1 on average) were 15% off, and 95% had the right sign. So rev-vdW-DF2 missed our pass mark (0.5 eV and 15%). For 3 that burn two precursors' ligands, the mean absolute error was 5.53 eV (8.9% of the mean size) in rev-vdW-DF2, 4.46 (7.1%) in r²SCAN+rVV10, 5.67 (9.1%) in optB88-vdW and 4.88 (7.8%) in RPBE. So rev-vdW-DF2 missed our pass mark (the same).", "Against 15 barriers of small molecules on Ru, Rh, Ir and NiAl, derived from measurements (three are those of functionals that match molecular beams, one of them RPBE), the mean absolute error was 0.41 eV (46% of the mean size) in rev-vdW-DF2, 0.50 (55%) in r²SCAN+rVV10, 0.35 (39%) in optB88-vdW and 0.16 (18%) in RPBE. On average rev-vdW-DF2 put the 7 from the gas 0.56 eV (77%) too low, the 5 splittings on the surface 0.29 eV (31%) too low and the 3 recombinations 0.28 eV (22%) too high. In rev-vdW-DF2, 29 differences between them of over 0.2 eV (0.87 on average) were 58% off, and 86% had the right sign. So rev-vdW-DF2 missed our pass mark (0.2 eV and 25%, with differences under 50% off and 85% right in sign). RPBE met it. Trends between faces are barely tested. No measured case had a halogen, a precursor or a large ligand, or was on Mo or a silicide.", "Against 9 binding energies of H, O and small molecules on Ru, Rh and Ir, derived from measurements, the mean absolute error was 0.33 eV (29% of the mean size) in rev-vdW-DF2, 0.49 (43%) in r²SCAN+rVV10, 0.33 (29%) in optB88-vdW and 0.29 (25%) in RPBE. In rev-vdW-DF2, all of them were too strong. RPBE's error is mostly that of NH₃ and two alkanes, which it binds too weakly or not at all. In rev-vdW-DF2, 7 differences between them of over 0.2 eV (0.61 on average) were 25% off, and 100% had the right sign. So rev-vdW-DF2 missed our pass mark (0.2 eV and 25%, with differences under 50% off and 85% right in sign). Trends between faces are barely tested. No measured case had a halogen, a precursor or a large ligand, or was on Mo or a compound."], "this_network": {"fragments": 96, "steps": {"with a saddle": 156, "with no saddle on their lowest proposed path": 3, "with an estimated top": 3, "dropped, since a fragment of theirs falls apart by itself": 1, "left out for want of a value": 1}, "layers": 12, "left_out": ["C2H5* → CH3* + CH2*"]}, "how_steps_are_given": "Each functional's list is the reaction energy and the barrier (electronic, in eV), and log10 of the rate constant per second at 200, 300 and 400 °C. All are for the bare face, and count from reactants that lie apart, so crowding changes them. A rate is the constant times each reactant's coverage, and a landing's is for one site at its dose's pressure. The bonds and the prefactor are rev-vdW-DF2's, and the prefactor goes with the electronic barrier at 300 °C. The lists of fastest steps rank only scissions, chosen transfers and desorption, and not additions or most other reverse steps, which may be faster.", "cycle": {"simulation": "rev-vdW-DF2's at 225 °C", "outcome": "self-limited growth", "its last cycle's balance for each Ir atom, to two figures, without traces but with side reactions, which an endless supply of gas can make huge": "IrCp(CO)2(g) + 2.9 H2(g) + 7.3 O2(g) → Ir(s) + 4.7 CO2(g) + 2.1 CO(g) + 5.2 H2O(g)", "route": "One closed route along that cycle's net flows, for one unit of Ir. Others run beside it, so its net reaction needn't be the balance. On balance this route takes up no H2.", "net": {"reaction": "IrCp(CO)2(g) + 25/4 O2(g) → Ir(s) + 5 CO2(g) + 2 CO(g) + 5/2 H2O(g)", "electronic energy, and free energy at 200, 300 and 400 °C with each gas at 1 bar, in eV": {"rev-vdW-DF2": [-25.23, -26.49, -26.77, -27.06], "r²SCAN+rVV10": [-24.91, -26.17, -26.45, -26.73], "optB88-vdW": [-25.31, -26.57, -26.85, -27.14], "RPBE": [-24.68, -25.94, -26.22, -26.5]}, "agreement": "The functionals agree on the sign at 300 °C, where they differ by up to 0.63 eV, or 2% of its mean size.", "by_other_methods": {"about": "Enthalpy at 298 K, partly from measurement. The gases and the solid's free atoms are in each method, in Gaussians, with rev-vdW-DF2's vibrations. The atoms condense by their elements' measured enthalpies of sublimation (CRC Handbook, 2000), and a compound forms from its elements in rev-vdW-DF2. It has no spin–orbit coupling, whose lowering of a heavy atom would put deposition further downhill. No rate or simulation uses it. Against the tabulated enthalpies of 12 reductions of gaseous halides and oxides by H₂, the mean absolute error was 0.46 eV (20% of the mean size) in ωB97M-V, 0.55 (23%) in ωB97M(2) and 0.35 (15%) in CCSD(T). So ωB97M-V missed our pass mark (0.5 eV and 15%). On the 26 reactions by which the slabs' methods were checked, the mean absolute error was 0.72 eV (21% of the mean size) in ωB97M-V, 0.85 (25%) in ωB97M(2) and 0.32 (9.4%) in CCSD(T). On the 3 that burn ligands, the mean absolute error was 1.68 eV (2.7% of the mean size) in ωB97M-V, 1.68 (2.7%) in ωB97M(2) and 0.32 (2.1%) in CCSD(T) (on the 1 that gave a value). No scored case had Rh or Ir.", "enthalpy_at_25_°C_eV": {"CCSD(T)": -26.96, "ωB97M-V": -26.69, "ωB97M(2)": -26.03}}}, "doses": [{"dose": "IrCp(CO)2", "sum": "IrCp(CO)2(g) → Ir(s) + CCHCHCHC* + 2 CO(g) + H2(g)", "steps": [{"step": "IrCp(CO)2(g) → IrCp(CO)2*", "rev-vdW-DF2": [-4.7, 0.0, 3.7, 3.6, 3.6], "r²SCAN+rVV10": [-5.28, 0.0, 3.7, 3.6, 3.6], "optB88-vdW": [-4.53, 0.0, 3.7, 3.6, 3.6], "RPBE": [-2.49, 0.0, 3.7, 3.6, 3.6]}, {"step": "IrCp(CO)2* → Ir(Cp)* + 2 CO*, with no saddle by assumption", "note": "Many starts of IrCp(CO)2* fell apart as they relaxed on the learned potential PET-MAD, so the simulation lets it split and rejoin with no saddle, beside any path that has one. DFT didn't test that.", "reaction_energy_eV": {"rev-vdW-DF2": -0.73, "r²SCAN+rVV10": -0.84, "optB88-vdW": -0.86, "RPBE": -1.46}}, {"step": "Ir(Cp)* → Ir(cyclo[CCHCHCHCH])* + H*", "rev-vdW-DF2": [0.17, 1.31, 0.0, 2.1, 3.6], "r²SCAN+rVV10": [0.06, 1.29, 0.2, 2.3, 3.7], "optB88-vdW": [0.31, 1.46, -1.6, 0.8, 2.4], "RPBE": [0.92, 1.86, -5.9, -2.8, -0.6], "bonds_at_the_saddle": "C–H 1.51 Å", "log10_prefactor": 13.6}, {"step": "Ir(cyclo[CCHCHCHCH])* → Ir* + cyclo[CCHCHCHCH]*", "rev-vdW-DF2": [0.23, 0.52, 7.5, 8.5, 9.2], "r²SCAN+rVV10": [0.31, 0.62, 6.4, 7.6, 8.4], "optB88-vdW": [0.17, 0.48, 8.0, 8.8, 9.5], "RPBE": [0.14, 0.48, 7.9, 8.8, 9.4], "bonds_at_the_saddle": "Ir–C 2.82 Å", "log10_prefactor": 13.1}, {"step": "cyclo[CCHCHCHCH]* → cyclo[CCCHCHCH]* + H*", "rev-vdW-DF2": [-0.08, 0.54, 8.5, 9.3, 9.9], "r²SCAN+rVV10": [-0.18, 0.5, 8.9, 9.7, 10.2], "optB88-vdW": [-0.03, 0.6, 7.8, 8.8, 9.4], "RPBE": [-0.08, 0.54, 8.4, 9.3, 9.9], "bonds_at_the_saddle": "C–H 1.51 Å", "log10_prefactor": 14.1}, {"step": "cyclo[CCCHCHCH]* → CCHCHCHC*", "rev-vdW-DF2": [-0.36, 0.94, 4.6, 6.3, 7.5], "r²SCAN+rVV10": [-0.5, 1.04, 3.5, 5.4, 6.8], "optB88-vdW": [-0.32, 0.83, 5.8, 7.3, 8.3], "RPBE": [-0.27, 0.72, 6.9, 8.2, 9.1], "bonds_at_the_saddle": "C–C 2.06 Å", "log10_prefactor": 14.5}, {"step": "CO* → CO(g)", "times": "2", "rev-vdW-DF2": [2.24, 2.24, -7.5, -3.5, -0.7], "r²SCAN+rVV10": [2.48, 2.48, -10.0, -5.6, -2.5], "optB88-vdW": [2.2, 2.2, -7.1, -3.2, -0.4], "RPBE": [1.87, 1.87, -3.6, -0.3, 2.0], "log10_prefactor": 16.2}, {"step": "2 H* → H2*, with no saddle by assumption", "note": "Many starts of H2* fell apart as they relaxed on the learned potential PET-MAD, so the simulation lets it split and rejoin with no saddle, beside any path that has one. DFT didn't test that.", "reaction_energy_eV": {"rev-vdW-DF2": 1.24, "r²SCAN+rVV10": 1.51, "optB88-vdW": 1.13, "RPBE": 1.04}}, {"step": "H2* → H2(g)", "rev-vdW-DF2": [0.05, 0.05, 11.7, 11.6, 11.6], "r²SCAN+rVV10": [0.07, 0.07, 11.5, 11.5, 11.4], "optB88-vdW": [0.06, 0.06, 11.5, 11.5, 11.5], "RPBE": [-0.03, 0.0, 12.6, 12.3, 12.2], "log10_prefactor": 12.1}, {"step": "Ir* → Ir(s)", "reaction_energy_eV": {"rev-vdW-DF2": -0.85, "r²SCAN+rVV10": -0.91, "optB88-vdW": -0.74, "RPBE": -0.7}}]}, {"dose": "O2", "sum": "CCHCHCHC* + 25/4 O2(g) → 5 CO2(g) + 3/2 H2O(g) + O*", "steps": [{"step": "O2(g) → O2*", "times": "25/4", "rev-vdW-DF2": [-2.0, 0.0, 5.2, 5.1, 5.1], "r²SCAN+rVV10": [-1.94, 0.0, 5.2, 5.1, 5.1], "optB88-vdW": [-2.02, 0.0, 5.2, 5.1, 5.1], "RPBE": [-1.32, 0.0, 5.2, 5.1, 5.1]}, {"step": "O2* → 2 O*, with no saddle by assumption", "times": "25/4", "note": "Many starts of O2* fell apart as they relaxed on the learned potential PET-MAD, so the simulation lets it split and rejoin with no saddle, beside any path that has one. DFT didn't test that.", "reaction_energy_eV": {"rev-vdW-DF2": -2.23, "r²SCAN+rVV10": -2.42, "optB88-vdW": -2.26, "RPBE": -2.06}}, {"step": "CCHCHCHC* + O* → CCHCHCHCO*", "rev-vdW-DF2": [0.07, 0.72, 5.4, 6.8, 7.7], "r²SCAN+rVV10": [0.24, 0.91, 3.5, 5.2, 6.4], "optB88-vdW": [0.09, 0.67, 6.0, 7.3, 8.1], "RPBE": [-0.14, 0.57, 7.1, 8.1, 8.9], "bonds_at_the_saddle": "C–O 1.99 Å", "log10_prefactor": 13.1}, {"step": "CCHCHCHCO* → CHCHCHC* + CO*", "rev-vdW-DF2": [-1.02, 0.25, 10.4, 10.9, 11.2], "r²SCAN+rVV10": [-1.19, 0.16, 11.4, 11.7, 11.9], "optB88-vdW": [-1.02, 0.27, 10.2, 10.7, 11.1], "RPBE": [-1.16, 0.19, 11.0, 11.3, 11.6], "bonds_at_the_saddle": "C–C 1.71 Å", "log10_prefactor": 13.1}, {"step": "CHCHCHC* → CCHCHC* + H*", "rev-vdW-DF2": [-0.2, 0.56, 8.5, 9.4, 10.0], "r²SCAN+rVV10": [-0.32, 0.51, 9.0, 9.8, 10.4], "optB88-vdW": [-0.15, 0.61, 8.0, 8.9, 9.6], "RPBE": [-0.16, 0.59, 8.1, 9.1, 9.7], "bonds_at_the_saddle": "C–H 1.42 Å", "log10_prefactor": 14.3}, {"step": "CCHCHC* + O* → CCHCHCO*", "rev-vdW-DF2": [-0.09, 1.01, 1.8, 3.6, 4.9], "r²SCAN+rVV10": [0.03, 1.08, 1.0, 3.0, 4.4], "optB88-vdW": [-0.21, 0.92, 2.7, 4.4, 5.6], "RPBE": [-0.31, 1.05, 1.4, 3.3, 4.7], "bonds_at_the_saddle": "C–O 2.13 Å", "log10_prefactor": 12.5}, {"step": "CCHCHCO* → CHCHC* + CO*", "rev-vdW-DF2": [-0.69, 0.79, 5.3, 6.8, 7.8], "r²SCAN+rVV10": [-0.83, 0.75, 5.7, 7.1, 8.0], "optB88-vdW": [-0.7, 0.82, 5.0, 6.5, 7.5], "RPBE": [-0.8, 0.77, 5.5, 6.9, 7.9], "bonds_at_the_saddle": "C–C 1.65 Å", "log10_prefactor": 13.7}, {"step": "CHCHC* + O* → CHCHCO*", "rev-vdW-DF2": [-0.12, 0.76, 4.9, 6.2, 7.2], "r²SCAN+rVV10": [-0.05, 0.88, 3.6, 5.2, 6.3], "optB88-vdW": [-0.09, 0.78, 4.6, 6.0, 7.0], "RPBE": [-0.29, 0.82, 4.2, 5.7, 6.8], "bonds_at_the_saddle": "C–O 2.00 Å", "log10_prefactor": 12.9}, {"step": "CHCHCO* → C2H2* + CO*", "rev-vdW-DF2": [-1.49, 0.05, 12.3, 12.4, 12.5], "r²SCAN+rVV10": [-1.59, 0.04, 12.5, 12.6, 12.6], "optB88-vdW": [-1.53, 0.07, 12.2, 12.3, 12.3], "RPBE": [-1.63, 0.05, 12.3, 12.4, 12.5], "bonds_at_the_saddle": "C–C 1.70 Å", "log10_prefactor": 12.9}, {"step": "C2H2* + O* → CHCHO*", "rev-vdW-DF2": [0.42, 1.32, -1.3, 1.1, 2.9], "r²SCAN+rVV10": [0.38, 1.36, -1.8, 0.8, 2.6], "optB88-vdW": [0.41, 1.33, -1.4, 1.1, 2.8], "RPBE": [0.44, 1.35, -1.7, 0.8, 2.6], "bonds_at_the_saddle": "C–O 1.91 Å", "log10_prefactor": 12.7}, {"step": "CHCHO* → HCO* + CH*", "rev-vdW-DF2": [-0.62, 1.0, 3.1, 4.8, 6.1], "r²SCAN+rVV10": [-0.67, 1.11, 1.9, 3.9, 5.3], "optB88-vdW": [-0.52, 1.01, 3.0, 4.8, 6.1], "RPBE": [-0.6, 0.88, 4.4, 5.9, 7.0], "bonds_at_the_saddle": "C–C 1.88 Å", "log10_prefactor": 13.7}, {"step": "HCO* → CO* + H*", "times": "2", "rev-vdW-DF2": [-0.87, 0.71, 7.1, 8.4, 9.3], "r²SCAN+rVV10": [-0.95, 0.84, 5.7, 7.2, 8.3], "optB88-vdW": [-0.91, 0.65, 7.7, 8.9, 9.7], "RPBE": [-1.19, 0.41, 10.3, 11.0, 11.5], "bonds_at_the_saddle": "C–H 1.17 Å", "log10_prefactor": 14.6}, {"step": "CO* + O* → CO2*", "times": "5", "rev-vdW-DF2": [0.86, 0.95, 2.3, 4.0, 5.2], "r²SCAN+rVV10": [0.84, 1.04, 1.4, 3.3, 4.6], "optB88-vdW": [0.95, 1.0, 1.4, 3.2, 4.5], "RPBE": [1.14, 1.14, -0.6, 1.6, 3.1], "bonds_at_the_saddle": "C–O 1.71 Å", "log10_prefactor": 12.4}, {"step": "CO2* → CO2(g)", "times": "5", "rev-vdW-DF2": [0.3, 0.3, 13.0, 13.1, 13.1], "r²SCAN+rVV10": [0.59, 0.59, 10.5, 11.6, 12.3], "optB88-vdW": [0.24, 0.24, 13.0, 13.1, 13.1], "RPBE": [-0.64, 0.0, 13.0, 13.1, 13.1], "log10_prefactor": 15.7}, {"step": "CH* + O* → HCO*", "rev-vdW-DF2": [0.26, 0.91, 2.9, 4.6, 5.8], "r²SCAN+rVV10": [0.32, 1.0, 1.9, 3.8, 5.1], "optB88-vdW": [0.23, 0.84, 3.7, 5.2, 6.3], "RPBE": [0.28, 0.93, 2.7, 4.4, 5.7], "bonds_at_the_saddle": "C–O 1.99 Å", "log10_prefactor": 12.6}, {"step": "H* + O* → OH*", "times": "3", "rev-vdW-DF2": [-0.02, 0.82, 5.0, 6.5, 7.5], "r²SCAN+rVV10": [-0.02, 0.93, 3.8, 5.5, 6.7], "optB88-vdW": [-0.04, 0.86, 4.6, 6.1, 7.2], "RPBE": [-0.07, 0.84, 4.8, 6.2, 7.3], "bonds_at_the_saddle": "O–H 1.40 Å", "log10_prefactor": 13.6}, {"step": "2 OH* → H2O* + O*", "times": "3/2", "rev-vdW-DF2": [0.47, 0.47, 9.8, 10.8, 11.4], "r²SCAN+rVV10": [0.59, 0.59, 8.5, 9.7, 10.6], "optB88-vdW": [0.47, 0.47, 9.8, 10.8, 11.3], "RPBE": [0.35, 0.35, 10.9, 11.2, 11.5], "bonds_at_the_saddle": "O–H 1.22 Å, H–O 1.22 Å", "log10_prefactor": 14.9}, {"step": "H2O* → H2O(g)", "times": "3/2", "rev-vdW-DF2": [0.56, 0.56, 9.5, 10.3, 10.9], "r²SCAN+rVV10": [0.72, 0.72, 7.8, 9.0, 9.7], "optB88-vdW": [0.56, 0.56, 9.5, 10.3, 10.9], "RPBE": [0.14, 0.14, 13.0, 13.1, 13.1], "log10_prefactor": 15.3}]}, {"dose": "H2", "sum": "H2(g) + O* → H2O(g)", "steps": [{"step": "H2(g) → H2*", "rev-vdW-DF2": [-0.05, 0.0, 5.8, 5.7, 5.7], "r²SCAN+rVV10": [-0.07, 0.0, 5.8, 5.7, 5.7], "optB88-vdW": [-0.06, 0.0, 5.8, 5.7, 5.7], "RPBE": [0.03, 0.03, 5.8, 5.7, 5.7]}, {"step": "H2* → 2 H*, with no saddle by assumption", "note": "Many starts of H2* fell apart as they relaxed on the learned potential PET-MAD, so the simulation lets it split and rejoin with no saddle, beside any path that has one. DFT didn't test that.", "reaction_energy_eV": {"rev-vdW-DF2": -1.24, "r²SCAN+rVV10": -1.51, "optB88-vdW": -1.13, "RPBE": -1.04}}, {"step": "H* + O* → OH*", "times": "2", "values": "as above"}, {"step": "2 OH* → H2O* + O*", "values": "as above"}, {"step": "H2O* → H2O(g)", "values": "as above"}]}]}, "competing_reactions": {"fastest_steps_of_each_reactant_and_ligand": {"IrCp(CO)2*": [{"step": "IrCp(CO)2* → Ir(Cp)* + 2 CO*, with no saddle by assumption", "values": "as above"}, {"step": "IrCp(CO)2* → IrCp(CO)* + CO*", "note": "Its lowest proposed path had no saddle. Any further barrier is the height of a pose on that path over the lowest one.", "rev-vdW-DF2": [-0.41, 0.11, 11.6, 11.8, 12.0], "r²SCAN+rVV10": [-0.47, 0.06, 12.1, 12.2, 12.3], "optB88-vdW": [-0.45, 0.1, 11.7, 11.9, 12.1], "RPBE": [-0.52, 0.11, 11.6, 11.8, 11.9], "log10_prefactor": 12.8}, {"step": "IrCp(CO)2* → Ir(cyclo[CCHCHCHCH])(CO)2* + H*", "rev-vdW-DF2": [-0.59, 0.69, 6.8, 7.9, 8.7], "r²SCAN+rVV10": [-0.71, 0.6, 7.7, 8.6, 9.3], "optB88-vdW": [-0.55, 0.77, 5.9, 7.2, 8.1], "RPBE": [-0.56, 0.7, 6.7, 7.8, 8.6], "bonds_at_the_saddle": "C–H 1.37 Å", "log10_prefactor": 13.9}, {"step": "IrCp(CO)2* → IrCp(CO)2(g)", "rev-vdW-DF2": [4.7, 4.7, -30.9, -22.2, -16.1], "r²SCAN+rVV10": [5.28, 5.28, -37.2, -27.4, -20.5], "optB88-vdW": [4.53, 4.53, -29.1, -20.7, -14.8], "RPBE": [2.49, 2.49, -7.4, -2.8, 0.4], "log10_prefactor": 19.1}], "O2*": [{"step": "O2* → 2 O*", "rev-vdW-DF2": [-2.23, 0.08, 12.4, 12.5, 12.6], "r²SCAN+rVV10": [-2.42, 0.14, 11.7, 11.9, 12.1], "optB88-vdW": [-2.26, 0.06, 12.6, 12.7, 12.8], "RPBE": [-2.06, 0.08, 12.3, 12.5, 12.6], "bonds_at_the_saddle": "O–O 1.61 Å", "log10_prefactor": 13.2}, {"step": "O2* → O2(g)", "rev-vdW-DF2": [2.0, 2.0, -4.0, -0.4, 2.1], "r²SCAN+rVV10": [1.94, 1.94, -3.5, 0.0, 2.5], "optB88-vdW": [2.02, 2.02, -4.3, -0.6, 1.9], "RPBE": [1.32, 1.32, 3.2, 5.5, 7.1], "log10_prefactor": 17.1}], "H2*": [{"step": "H2* → 2 H*, with no saddle by assumption", "values": "as above"}, {"step": "H2* → H2(g)", "values": "as above"}], "(Cp)*": [{"step": "(Cp)* → CHCHCHCHCH*", "rev-vdW-DF2": [0.34, 0.94, 3.0, 4.7, 5.9], "r²SCAN+rVV10": [0.29, 0.91, 3.4, 5.0, 6.2], "optB88-vdW": [0.36, 0.99, 2.5, 4.3, 5.6], "RPBE": [0.38, 0.98, 2.6, 4.4, 5.6], "bonds_at_the_saddle": "C–C 1.98 Å", "log10_prefactor": 13.0}, {"step": "(Cp)* + O* → cyclo[CCHCHCHCH]* + OH*", "rev-vdW-DF2": [0.54, 1.08, 1.6, 3.5, 4.8], "r²SCAN+rVV10": [0.5, 1.09, 1.6, 3.5, 4.8], "optB88-vdW": [0.56, 1.14, 1.0, 3.0, 4.4], "RPBE": [0.55, 1.15, 0.9, 2.9, 4.3], "bonds_at_the_saddle": "C–H 1.71 Å, H–O 1.05 Å", "log10_prefactor": 13.0}, {"step": "(Cp)* → cyclo[CCHCHCHCH]* + H*", "rev-vdW-DF2": [0.57, 1.29, 1.0, 3.2, 4.8], "r²SCAN+rVV10": [0.51, 1.31, 0.8, 3.0, 4.6], "optB88-vdW": [0.6, 1.32, 0.7, 2.9, 4.5], "RPBE": [0.62, 1.33, 0.7, 2.9, 4.5], "bonds_at_the_saddle": "C–H 1.62 Å", "log10_prefactor": 14.6}], "CO*": [{"step": "CO* → CO(g)", "values": "as above"}, {"step": "CO* → C* + O*", "rev-vdW-DF2": [0.7, 2.12, -10.3, -6.5, -3.8], "r²SCAN+rVV10": [0.64, 2.19, -11.0, -7.1, -4.3], "optB88-vdW": [0.81, 2.15, -10.7, -6.8, -4.0], "RPBE": [1.04, 2.48, -14.2, -9.7, -6.5], "bonds_at_the_saddle": "C–O 2.00 Å", "log10_prefactor": 12.1}]}, "the_precursor_alone": {"about": "One dose and purge of the precursor on the clean face at 400 °C, in rev-vdW-DF2's simulation.", "gases_given_off_less_taken_up_per_nm2": {"CO(g)": 6.9, "H2(g)": 4.3, "IrCp(CO)2(g)": -3.4, "C2H2(g)": 0.56, "CH2CHCCH(g)": 0.024}, "left_on_each_nm2": {"CHCCHC*": 3.6, "C*": 0.97, "C2*": 0.17}, "doubt": "For its gases to leave at 400 °C, the model's crowding has to weaken their binding: C2H2's by at least 1.2 eV. On a real face they may stay, or react in another way.", "one_of_its_routes": "IrCp(CO)2(g) → Ir(s) + 5/4 CHCCHC* + 2 CO(g) + 5/4 H2(g)", "steps": [{"step": "IrCp(CO)2(g) → IrCp(CO)2*", "values": "as above"}, {"step": "IrCp(CO)2* → Ir(Cp)* + 2 CO*, with no saddle by assumption", "values": "as above"}, {"step": "Ir(Cp)* → Ir(cyclo[CCHCHCHCH])* + H*", "values": "as above"}, {"step": "Ir(cyclo[CCHCHCHCH])* → Ir* + cyclo[CCHCHCHCH]*", "values": "as above"}, {"step": "cyclo[CCHCHCHCH]* → cyclo[CCCHCHCH]* + H*", "values": "as above"}, {"step": "cyclo[CCCHCHCH]* → CCHCHCHC*", "values": "as above"}, {"step": "CCHCHCHC* → CHCHC* + CHC*", "rev-vdW-DF2": [-0.04, 1.18, 1.4, 3.5, 4.9], "r²SCAN+rVV10": [-0.09, 1.25, 0.6, 2.8, 4.4], "optB88-vdW": [-0.02, 1.2, 1.1, 3.3, 4.8], "RPBE": [-0.06, 1.2, 1.2, 3.3, 4.8], "bonds_at_the_saddle": "C–C 2.04 Å", "log10_prefactor": 13.9}, {"step": "CHCHC* → CHC* + CH*", "rev-vdW-DF2": [-0.79, 1.01, 3.0, 4.8, 6.1], "r²SCAN+rVV10": [-0.9, 0.97, 3.4, 5.1, 6.3], "optB88-vdW": [-0.67, 1.04, 2.7, 4.5, 5.8], "RPBE": [-0.76, 1.05, 2.6, 4.5, 5.8], "bonds_at_the_saddle": "C–C 1.99 Å", "log10_prefactor": 13.7}, {"step": "CO* → CO(g)", "times": "2", "values": "as above"}, {"step": "CH* → C* + H*", "times": "1/2", "rev-vdW-DF2": [0.09, 1.03, 3.5, 5.2, 6.5], "r²SCAN+rVV10": [0.01, 1.06, 3.3, 5.0, 6.3], "optB88-vdW": [0.13, 1.09, 2.9, 4.8, 6.1], "RPBE": [0.14, 1.08, 3.0, 4.8, 6.1], "bonds_at_the_saddle": "C–H 1.46 Å", "log10_prefactor": 14.3}, {"step": "CH* + C* → CHC*", "times": "1/2", "rev-vdW-DF2": [0.58, 1.93, -7.6, -4.0, -1.4], "r²SCAN+rVV10": [0.71, 2.06, -8.9, -5.1, -2.4], "optB88-vdW": [0.47, 1.88, -7.0, -3.5, -1.0], "RPBE": [0.56, 1.91, -7.3, -3.8, -1.3], "bonds_at_the_saddle": "C–C 1.95 Å", "log10_prefactor": 13.0}, {"step": "2 CHC* → CHCCHC*", "times": "5/4", "rev-vdW-DF2": [0.23, 1.59, -4.1, -1.1, 1.0], "r²SCAN+rVV10": [0.32, 1.7, -5.3, -2.1, 0.1], "optB88-vdW": [0.22, 1.63, -4.5, -1.5, 0.7], "RPBE": [0.25, 1.61, -4.2, -1.2, 0.9], "bonds_at_the_saddle": "C–C 1.84 Å", "log10_prefactor": 12.9}, {"step": "2 H* → H2*, with no saddle by assumption", "times": "5/4", "values": "as above"}, {"step": "H2* → H2(g)", "times": "5/4", "values": "as above"}, {"step": "Ir* → Ir(s)", "values": "as above"}]}, "by_thermodynamics": {"about": "Each reactant's most favourable overall reaction by itself or with the film, whatever its rate, among the calculated solids and this network's gases, by rev-vdW-DF2's free energy at 300 °C.", "IrCp(CO)2": {"reaction": "IrCp(CO)2(g) → Ir(s) + 19/4 C(s) + CO2(g) + 5/4 CH4(g)", "electronic energy, and free energy at 200, 300 and 400 °C with each gas at 1 bar, in eV": {"rev-vdW-DF2": [-3.67, -4.13, -4.22, -4.3], "r²SCAN+rVV10": [-3.79, -4.25, -4.34, -4.42], "optB88-vdW": [-3.68, -4.13, -4.22, -4.31], "RPBE": [-2.6, -3.05, -3.14, -3.23]}, "agreement": "The functionals agree on the sign at 300 °C, where they differ by up to 1.20 eV, or 30% of its mean size."}, "O2": {"reaction": "Ir(s) + O2(g) → IrO2(s)", "electronic energy, and free energy at 200, 300 and 400 °C with each gas at 1 bar, in eV": {"rev-vdW-DF2": [-2.81, -1.81, -1.61, -1.41], "r²SCAN+rVV10": [-2.98, -1.98, -1.78, -1.58], "optB88-vdW": [-3.06, -2.06, -1.87, -1.67], "RPBE": [-1.8, -0.8, -0.61, -0.41]}, "agreement": "The functionals agree on the sign at 300 °C, where they differ by up to 1.26 eV, or 86% of its mean size."}, "H2": "none"}, "decomposition_in_the_gas": {"method": "Single points in Gaussian bases in our DFT code, on PBE0-D3(BJ) structures, for the single steps that a search with the learned potential OrbMol-v2 found likeliest. Saddles have transition-state theory's rates, and bonds that break without one a ceiling, from rejoining at every collision. The rates are for 10 Pa of the vapour in 100 Pa of N2, and are forward ones alone, so less is lost where the products rejoin. Surfaces, chains and routes of several steps aren't counted, and can be far faster. Against 5 measured rates of silanes' and aluminium alkyls' eliminations at high pressure, the rates were off by a mean factor of 18.1 in ωB97M-V, 19.8 in PBE0-D3(BJ) and 86.0 in r²SCAN-D4. As free-energy barriers, in ωB97M-V, 8 differences between them of over 0.2 eV (0.68 on average) were 29% off, and 100% had the right sign. So ωB97M-V missed our pass mark (tenfold, with differences under 50% off and 85% right in sign). No transition metal's rate was checked, nor the slowing at low pressure. These rates aren't in the simulation.", "IrCp(CO)2": {"fastest_at_400_°C": "IrCp(CO)2 → IrCp(CO) + CO", "doubts": ["Some of these results are doubtful; see the notes after them."], "log10 of a ceiling on the calculated channels' forward rate per second at 200, 300 and 400 °C": {"ωB97M-V": [-11.3, -6.1, -2.4], "PBE0-D3(BJ)": [-14.3, -8.5, -4.5], "r²SCAN-D4": [-14.4, -8.6, -4.6], "ωB97M(2)": [-14.0, -8.3, -4.4], "CCSD(T)": [-12.7, -7.2, -3.4]}, "notes_on_the_results": {"doubts": ["The fastest channel, IrCp(CO)2 → IrCp(CO) + CO, needs a change of spin, so its real rate may be lower by many powers of ten."]}}, "O2": {"fastest_at_400_°C": "O2 → 2 O", "log10 of a ceiling on the calculated channels' forward rate per second at 200, 300 and 400 °C": {"ωB97M-V": [-48.3, -38.7, -32.0], "PBE0-D3(BJ)": [-49.1, -39.4, -32.5], "r²SCAN-D4": [-51.4, -41.2, -34.1], "ωB97M(2)": [-47.9, -38.4, -31.7], "CCSD(T)": [-45.8, -36.6, -30.2]}}, "H2": {"fastest_at_400_°C": "H2 → 2 H", "log10 of a ceiling on the calculated channels' forward rate per second at 200, 300 and 400 °C": {"ωB97M-V": [-39.8, -31.6, -25.8], "PBE0-D3(BJ)": [-38.0, -30.1, -24.5], "r²SCAN-D4": [-39.4, -31.3, -25.6], "ωB97M(2)": [-39.8, -31.6, -25.8], "CCSD(T)": [-40.2, -31.9, -26.1]}}}}, "simulated_growth": {"about": "Simulated every 25 °C. Growth is the metal's atoms a nm² in the last cycle, and counts from 0.15. It's unlimited, as in chemical vapour deposition, if it's over 30 or if a dose of the precursor by itself still deposits over a quarter as much after 200 to 1,900 s of it, on the shared steps, which lack any traps or routes that this cycle's add. That deposit may then still be changing, by tenfold or more. What one reactant deposits otherwise is named at about that share, and etching is a net loss of the metal. Such rates assume an endless supply of gas. Self-limited growth needn't be saturated, since the cycle may clear the residues that stop a reactant by itself. A window is where growth is self-limited, the metal's share of the deposit is within 9 at.% of the film's, the precursor doesn't go on depositing with its residues, and no foreign solid is named. One is named only if it's favoured at the end of every dose (in unlimited growth, of the precursor's), among the elements and the incomplete set of compounds, nearly all binary, that were calculated. The face also has to hold over one atom a nm² of each of its foreign elements, even if only in whole ligands, so a solid may be favoured within a window too. Of several, the one that gains most for each of its atoms is named, though another may be more stable. Where the cycles swing, and no solid passes that test in all of them, one that passes it in over half of them is named. All four functionals put every checked deposition from a halide, a carbonyl or RuO4 too far uphill, by about half of its enthalpy's mean size, so a lack of growth, or etching, may be false even where they agree.", "doubt": "As the precursor lands, a ligand already lets go of much of its hold on the metal, so its binding includes that, and its first barriers aren't those of the whole molecule. Whether a search finds such a form is partly chance, and can make similar precursors' binding differ by over 2 eV. The precursor's carbon has no sink in the model's main runs, so any that stays shuts the face, and limits the growth by assumption. A lack of deposition by the precursor alone, or a window's upper end, is therefore no sign that it's stable. In the other limit, if its carbon can also become graphite with no barrier, which may be too easy, the precursor alone first goes on depositing at 250 °C in rev-vdW-DF2. Only bare C atoms and chains become graphite, so any other fragments can jam the face, and delay that by over 100 K. IrO2 or IrO3 leaves as fast as its vapour pressure in the model allows at 325 to 650 °C in rev-vdW-DF2; 500 to 650 °C in r²SCAN+rVV10; 350 to 650 °C in optB88-vdW. That rate is an upper bound, and the pressure can be several powers of ten off, so any etching, onset or end of growth there is unsure. Up to 400 °C the film is etched as IrO3 in only some functionals (400 °C in rev-vdW-DF2; 50 to 400 °C in RPBE), so that may be their error. At 50 °C that gas's vapour pressure is about 1e-21 Pa in rev-vdW-DF2, 1e-30 Pa in r²SCAN+rVV10, 1e-22 Pa in optB88-vdW and 1e2 Pa in RPBE.", "rev-vdW-DF2": {"outcomes": {"50 to 375 °C": "self-limited growth", "400 to 650 °C": "etching"}, "°C": [100, 150, 200, 250, 300, 350, 400], "Ir in a cycle": [2.1, 3.2, 3.7, 3.5, 3.4, 3.0, -3.3], "Ir from the precursor alone, with no sink for its carbon": [0.021, 0, 0, 0, 0, 0, 0], "Ir from the precursor alone, if its residues can form solids, and its carbon graphite, with no barrier": [0.021, 0, 0, 2.1, 4.1, 8.4, 53], "C left in broken ligands by its first dose": [10, 14, 17, 17, 17, 16, 16]}, "r²SCAN+rVV10": {"outcomes": {"50 °C": "no growth of Ir", "75 to 575 °C": "self-limited growth", "600 to 650 °C": "etching"}, "°C": [100, 150, 200, 250, 300, 350, 400], "Ir in a cycle": [1.8, 2.3, 3.8, 3.5, 3.5, 3.4, 3.4], "Ir from the precursor alone, with no sink for its carbon": [0.013, 0, 0, 0, 0, 0, 0], "Ir from the precursor alone, if its residues can form solids, and its carbon graphite, with no barrier": [0.013, 0, 0, 1.7, 3.6, 5.5, 25], "earlier_cycles_that_did_grow_where_the_last_doesn't,_if_ten_or_more": {"50 °C": 10}, "C left in broken ligands by its first dose": [9.7, 11, 17, 17, 17, 16, 16], "at_50_°C_where_the_cycles_give_no_growth": {"left_on_each_nm2": {"H*": 14, "CHCHO*": 5.2, "C2H2*": 0.24, "CHCHCCHCH*": 0.062}}}, "optB88-vdW": {"outcomes": {"50 to 400 °C": "self-limited growth", "425 to 650 °C": "etching"}, "°C": [100, 150, 200, 250, 300, 350, 400], "Ir in a cycle": [2.3, 3.4, 3.6, 4.3, 4.2, 3.8, 2.2], "Ir from the precursor alone, with no sink for its carbon": [0, 0.015, 0, 0, 0, 0, 0.026], "Ir from the precursor alone, if its residues can form solids, and its carbon graphite, with no barrier": [0, 0.015, 0, 0, 0, 2.0, 31], "C left in broken ligands by its first dose": [6.9, 2.1, 5.7, 20, 20, 18, 16]}, "RPBE": {"outcomes": {"50 to 650 °C": "etching"}, "°C": [100, 150, 200, 250, 300, 350, 400], "Ir in a cycle": [-20000, -13000000, -12000000, -10000000, -8800000, -7600000, -6500000], "Ir from the precursor alone, with no sink for its carbon": [0, 0, 0, 0, 0.027, 0, 0], "Ir from the precursor alone, if its residues can form solids, and its carbon graphite, with no barrier": [0, 0, 0, 0, 0.039, 0.59, 4.3], "C left in broken ligands by its first dose": [0.46, 0.11, 0.035, 0.065, 0.24, 2.0, 7.1]}, "rev-vdW-DF2, if every adsorbate crowds every other": {"50 to 100 °C": "self-limited growth", "125 to 225 °C": "self-limited growth, with solid C favoured", "250 to 375 °C": "self-limited growth", "400 to 650 °C": "etching"}}, "one_simulated_cycle": {"about": "Cycle 3 of rev-vdW-DF2's simulation at 225 °C, on each nm². Only the largest amounts are given.", "doses": [{"dose": "IrCp(CO)2", "gases_given_off_less_taken_up": {"CO(g)": 7.2, "IrCp(CO)2(g)": -3.6, "H2(g)": 3.0, "CpH(g)": 0.15, "C2H2(g)": 0.052, "CH2CHCCH(g)": 0.0061}, "left_after_its_purge": {"CCHCHCHC*": 2.5, "CHCHCCHCH*": 0.58, "CHCHCCHC*": 0.26, "CHCHC*": 0.076}}, {"dose": "O2", "gases_given_off_less_taken_up": {"O2(g)": -26, "CO2(g)": 17, "H2O(g)": 5.5, "CO(g)": 0.2}, "left_after_its_purge": {"O*": 13}}, {"dose": "H2", "gases_given_off_less_taken_up": {"H2(g)": -13, "H2O(g)": 13}, "left_after_its_purge": {}}]}, "simulated_window_up_to_400_°C": {"rev-vdW-DF2": "50 to 375 °C", "r²SCAN+rVV10": "75 to 400 °C", "optB88-vdW": "50 to 400 °C", "RPBE": "none", "agreement": "The functionals disagree on whether there is one.", "rev-vdW-DF2, if every adsorbate crowds every other": "50 to 100 and 250 to 375 °C", "rev-vdW-DF2, if the steps whose tops weren't found have no barrier": "50 to 375 °C", "what the precursor's own deposition leaves of each window if its carbon can also become graphite with no barrier": {"rev-vdW-DF2": "50 to 225 °C", "r²SCAN+rVV10": "75 to 225 °C", "optB88-vdW": "50 to 325 °C"}, "caveat": "Within rev-vdW-DF2's window, a long dose of the precursor by itself favours solid C. It might go on decomposing on that solid, which the model can't show, so a real window may end far lower.", "solids_within_a_cycle": "At 225 °C rev-vdW-DF2 favours solid C after IrCp(CO)2, by 1.58 eV an atom; and IrO2 after O2, by 0.49 eV an atom. The model keeps such atoms on top, for another dose to remove, so a real film may be less pure, or that solid."}}